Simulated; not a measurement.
{"formula": "GaAl2N3", "space_group": "Cc", "property": "Seebeck coefficient against doping and temperature", "of": {"carriers": "holes"}, "method": {"name": "Boltzmann equation at a constant relaxation time, on r²SCAN's bands with spin–orbit coupling", "program": "The DFT code and BoltzTraP2 26.3.1", "known_error": "In our only tests with gaps over 1 eV in r²SCAN, on three oxides and TiCoSb, whose gaps reach 2.2 eV, it fell short of all 14 measured coefficients, typically by a third."}, "notes": ["BoltzTraP2 interpolated the bands from 614 k-points that symmetry leaves distinct, and misses further points near the edges by about 1 meV.", "Each mass is that of one parabolic band with as many holes and the same conductivity or Seebeck coefficient.", "The values without an axis are for grains of all orientations side by side. In so low a symmetry the axes are the conductivity's principal ones, which are found anew at each doping and temperature.", "While one sign of carrier conducts, the coefficient depends on how the relaxation time changes with energy, and not on its length. The second set of values has scattering in proportion to the density of states, which in doped crystals missed measurements by more, nearly always falling short, and sometimes had the wrong sign.", "Doping only moves the Fermi level in the static crystal's bands, which is crude at 10²¹ per cm³. Phonon drag and polarons are left out, and whether the crystal can be so doped or so heated isn't calculated.", "The remaining notes are on the crystal's structure and ground state.", "The gap in r²SCAN is typically 20 to 30% too narrow, by our tests."], "caution": "Some of these results are doubtful; see the notes after them.", "structure": {"cell": {"a": 5.403, "b": 9.359, "c": 5.404, "beta": 109.48}, "sites": [["Ga", "4a", 0, 0.0844, 0], ["Al", "4a", 0, 0.2512, 0.4998], ["Al", "4a", 0.4993, 0.0831, 0.4998], ["N", "4a", 0.3692, 0.4123, 0.118], ["N", "4a", 0.3716, 0.245, 0.6281], ["N", "4a", 0.3837, 0.083, 0.1286]], "relaxed_in": "r²SCAN", "starting_structure": "a calculated one from the Alexandria database"}, "values": {"net_doping_per_cm3": [1e+18, 1e+19, 1e+20, 1e+21], "seebeck_coefficient_microvolt_per_K": {"300 K": [708, 510, 314, 133], "600 K": [787, 589, 391, 198], "900 K": [829, 630, 432, 236]}, "seebeck_coefficient_with_scattering_by_density_of_states_microvolt_per_K": {"300 K": [652, 454, 264, 105], "600 K": [749, 551, 354, 167], "900 K": [794, 596, 398, 205]}, "seebeck_coefficient_by_axis_microvolt_per_K": {"best conducting": {"300 K": [700, 502, 306, 128], "600 K": [780, 582, 384, 191], "900 K": [821, 623, 425, 229]}, "second": {"300 K": [710, 512, 316, 134], "600 K": [791, 592, 395, 202], "900 K": [834, 636, 438, 242]}, "third": {"300 K": [720, 522, 324, 138], "600 K": [793, 595, 397, 202], "900 K": [833, 635, 436, 240]}}, "conductivity_over_relaxation_time_1e18_per_ohm_m_s": {"300 K": [0.021, 0.21, 2.1, 21], "600 K": [0.021, 0.21, 2.0, 20], "900 K": [0.019, 0.19, 1.9, 19]}, "conductivity_over_relaxation_time_by_axis_1e18_per_ohm_m_s": {"best conducting": {"300 K": [0.027, 0.27, 2.7, 25], "600 K": [0.025, 0.25, 2.5, 24], "900 K": [0.022, 0.22, 2.2, 22]}, "second": {"300 K": [0.02, 0.2, 2.0, 20], "600 K": [0.02, 0.2, 2.0, 19], "900 K": [0.019, 0.19, 1.9, 19]}, "third": {"300 K": [0.017, 0.17, 1.7, 18], "600 K": [0.017, 0.17, 1.7, 17], "900 K": [0.017, 0.17, 1.7, 16]}}, "fermi_level_below_the_valence_band_top_eV": {"300 K": [-0.14, -0.08, -0.02, 0.06], "600 K": [-0.34, -0.22, -0.1, 0.03], "900 K": [-0.56, -0.39, -0.21, -0.01]}, "conductivity_mass_in_electron_masses": {"300 K": [1.3, 1.3, 1.3, 1.3], "600 K": [1.4, 1.4, 1.4, 1.4], "900 K": [1.5, 1.5, 1.5, 1.5]}, "seebeck_mass_in_electron_masses": {"300 K": [5.3, 5.3, 5.3, 5.2], "600 K": [4.9, 4.9, 4.9, 4.7], "900 K": [4.5, 4.5, 4.5, 4.4]}, "highest_power_factor_over_relaxation_time_1e10_W_per_m_K2_s": {"300 K": 37, "600 K": 79, "900 K": 110}, "doping_at_that_power_factor_per_cm3": {"300 K": 8e+20, "600 K": 1e+21, "900 K": 1e+21}, "seebeck_coefficient_at_that_power_factor_microvolt_per_K": {"300 K": 146, "600 K": 198, "900 K": 236}, "gap_of_these_bands_eV": 3.85}, "ground_state": {"method": "r²SCAN", "program": "dft", "energy_above_hull_meV_per_atom": 18, "magnetic_order": "none"}, "notes_on_the_results": {"notes": ["The bands have a gap of 3.85 eV, against a gap of 3.86 eV without spin–orbit coupling.", "Within 0.3 eV of their top, the valence bands have maxima at Γ (one valley, shared by 2 bands) and at Γ (one valley, 0.03 eV lower).", "The highest power factor is sought among the dopings of 10¹⁷ to 10²¹ per cm³ that give the coefficient the carriers' own sign, and leave the Fermi level within 0.5 eV of the gap. At 600 and 900 K it is still rising at one of those limits.", "The remaining notes are on the crystal's structure and ground state.", "Another structure of this formula, one from the Materials Project in space group Cm, lies 12 meV per atom below the crystal."]}, "run_times": {"this_property": ["r²SCAN+SOC single point with band energies, 3 runs (12 atoms, 80 k-points): from 14 s (bands at 94 k-points) to 38 s (bands at 298 k-points) on 16 vCPUs (AMD EPYC), summing to 86 s.", "BoltzTraP2, band interpolation and Boltzmann transport (12 atoms, 16 bands, 614 irreducible k-points): 14 s on 4 vCPUs (AMD EPYC).", "BoltzTraP2, band interpolation and search for valleys (12 atoms, 16 bands, 614 irreducible k-points): 7 s on 4 vCPUs (AMD EPYC).", "Together these used 24 vCPU-minutes."]}}